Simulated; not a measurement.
{"step": "HCN* → CH* + N*", "covered_by": "N*, 6 in the cell, or 5.9 a nm²", "face": "Ru(0001)", "about": "Part of a network of reactions for the thermal atomic layer deposition of Ru on itself. The slab was cut from the crystal at rev-vdW-DF2's lattice (a = 2.711, c = 4.276 Å), and is 6.4 Å thick, with its lowest 50% of atoms held. In rev-vdW-DF2's tests of this slab with Cl, CO and an adatom, a finer k-mesh than the energies' moved an energy of adsorption by up to 0.01 eV (0.5%), a wider cell (where the site was the same) by 0.01 eV (0.6%), and more held layers by 0.07 eV (3.3%), where the percentages are of those energies' mean size.", "method": "Plane-wave PAW DFT in our DFT code. rev-vdW-DF2 made the structures and vibrations, from starts that learned potentials proposed, and r²SCAN+rVV10, optB88-vdW and RPBE are single points on those structures. optB88-vdW is close kin to rev-vdW-DF2, so their agreement shows little. RPBE has no dispersion, so it binds large fragments too weakly, to the slab and to each other. A star marks what is adsorbed. Energies are electronic, with no zero-point energy unless they say so. PET-MAD ran with D3 dispersion. The slab is Ru64, with its lowest 32 atoms held, in a cell of 1.02 nm² by 22.5 Å, with a dipole correction. Its k-mesh is 2×2 shifted for structures and 3×3 shifted for energies, which are extrapolated from a Gaussian smearing of 0.2 eV. Each energy had a search for lower electronic states. rev-vdW-DF2's also tested for a magnet, and the other methods have spin only where it found one. In a bond or a structure the slab's atoms are marked (s) and the layer's (l), and z is from the slab's highest atom under the layer alone. Atoms count as bonded within 1.22 times the sum of their covalent radii plus 0.1 Å, and hollows of different stacking aren't told apart. Wavenumbers are with the slab held still, so by the reduced mass the stretch of a bond to one of its atoms is too low, by up to about half where that atom is much the lighter. The layer is held still too, so the stretch of a heavy atom's bond to one of its light atoms can be several times too low. The layer's copies are spectators, and whatever the equation names is added to them. Every structure has that same count, which stay whole on the slab but are arranged anew, and its energy is taken against the layer alone, as its own search arranged it, which needn't be the lowest way. What is added can squeeze the spectators into the rest of a small cell, which can cost more than on a wide face at this coverage. Only a metal atom that is added, bare or in a complex, may bond to spectators, and not if one of its ligands is their like. Any other bond to one counts as another species, and so as another step. Whether such a layer would form, or last at a process's temperature, isn't tested here. Each reactant and product is at its lowest found, in a cell of its own with the whole layer.", "the_layer_alone_in_rev-vdW-DF2": {"copies_by_their_bonds": {"N to 3 Ru": 6}}, "search": "The learned potential PET-MAD began 18 scans and 40 guesses with the bonds half made, tried tops in 64 further arrangements of the spectators, and refined the lowest. DFT tried 3 of its lowest paths, and a lower one may exist. Moves between sites, of the spectators too, are taken to be faster than the step.", "known_errors": ["Against 15 barriers of small molecules on Ru, Rh, Ir and NiAl, derived from measurements (three are those of functionals that match molecular beams, one of them RPBE), the mean absolute error was 0.41 eV (46% of the mean size) in rev-vdW-DF2, 0.50 (55%) in r²SCAN+rVV10, 0.35 (39%) in optB88-vdW and 0.16 (18%) in RPBE. On average rev-vdW-DF2 put the 7 from the gas 0.56 eV (77%) too low, the 5 splittings on the surface 0.29 eV (31%) too low and the 3 recombinations 0.28 eV (22%) too high. In rev-vdW-DF2, 29 differences between them of over 0.2 eV (0.87 on average) were 58% off, and 86% had the right sign. So rev-vdW-DF2 missed our pass mark (0.2 eV and 25%, with differences under 50% off and 85% right in sign). RPBE met it. Trends between faces are barely tested. No measured case had a halogen, a precursor or a large ligand, or was on Mo or a silicide.", "That check is of clean faces. Among spectators only two values were checked, water's binding among O on Ru and CO's barrier to burning among O on Rh (with 0.44 of a layer, against the measured 0.5), and the mean absolute error was 0.18 eV (20% of the mean size) in rev-vdW-DF2, 0.33 (37%) in r²SCAN+rVV10, 0.18 (21%) in optB88-vdW and 0.27 (30%) in RPBE. These are too few for a pass.", "A lower arrangement may exist. A fragment that is no step's reactant has seldom had such a start.", "Of 161 random states and tops on covered faces, a search twice as long from another seed found one lower by over 0.1 eV for 29 (18%), by 1.12 eV at most, and only a higher one for 25. It found one for 1 of the 2 that had none.", "In 14 random cases with no spin in the narrower cells, VASP's r²SCAN+rVV10 gave the saddles' heights over their two ends within 0.008 eV of this program's on average (1.0% of their mean size), and 0.04 eV at worst."], "outcome": "The top is a saddle that was converged on DFT's forces, with a negative curvature along its mode. DFT relaxations from its two sides gave the structures before and after it. Those could stop at 0.05 eV/Å, so either may be a shelf and no true minimum.", "top_above_the_reactants_eV": {"covered": {"rev-vdW-DF2": 1.17, "r²SCAN+rVV10": 1.27, "optB88-vdW": 1.22, "RPBE": 1.18, "range": "0.10 eV, 8% of their mean size (0.10 eV without RPBE)"}, "clean": {"rev-vdW-DF2": 0.64, "r²SCAN+rVV10": 0.68, "optB88-vdW": 0.64, "RPBE": 0.64}}, "top_above_the_free_molecule_eV": {"covered": {"rev-vdW-DF2": -0.05, "r²SCAN+rVV10": -0.11, "optB88-vdW": 0.16, "RPBE": 0.81, "range": "0.92 eV, 326% of their mean size (0.27 eV without RPBE)", "signs": "differ"}, "clean": {"rev-vdW-DF2": -1.41, "r²SCAN+rVV10": -1.62, "optB88-vdW": -1.23, "RPBE": -0.57}}, "top_above_the_products_eV": {"covered": {"rev-vdW-DF2": 1.48, "r²SCAN+rVV10": 1.61, "optB88-vdW": 1.51, "RPBE": 1.52, "range": "0.13 eV, 8% of their mean size (0.13 eV without RPBE)"}, "clean": {"rev-vdW-DF2": 1.74, "r²SCAN+rVV10": 1.9, "optB88-vdW": 1.76, "RPBE": 1.7}}, "reaction_energy_eV": {"covered": {"rev-vdW-DF2": -0.32, "r²SCAN+rVV10": -0.33, "optB88-vdW": -0.29, "RPBE": -0.34, "range": "0.05 eV, 16% of their mean size (0.04 eV without RPBE)", "signs": "agree"}, "clean": {"rev-vdW-DF2": -1.1, "r²SCAN+rVV10": -1.22, "optB88-vdW": -1.12, "RPBE": -1.07}}, "rise_of_the_top_from_the_clean_face_eV": {"rev-vdW-DF2": 1.36, "r²SCAN+rVV10": 1.51, "optB88-vdW": 1.39, "RPBE": 1.38, "range": "0.15 eV, 11% of their mean size (0.15 eV without RPBE)", "signs": "agree"}, "rates": {"about": "By transition-state theory, at kT/h over the highest in free energy of the top and the two sides, with no tunnelling, diffusion or count of equivalent paths. Where two fragments meet, a constant is per site, and is to be multiplied by both coverages. The adsorbate's atoms vibrate harmonically on a rigid slab, with imaginary modes and those under 50 cm⁻¹ raised to that, which understates the entropy of what is loosely bound. They leave out the layer's own vibrations and the entropy of its arrangements.", "°C": [200, 300, 400], "forward": {"rev-vdW-DF2_zero_point_change_to_the_top_eV": -0.05, "rev-vdW-DF2_prefactor_over_the_top_at_300_°C_per_s": "3.5e+12", "log10_rate_constant_per_s": {"rev-vdW-DF2": [0.6, 2.7, 4.2], "r²SCAN+rVV10": [-0.6, 1.7, 3.4], "optB88-vdW": [0.0, 2.2, 3.8], "RPBE": [0.4, 2.5, 4.1], "range": [1.2, 1.0, 0.8], "range_without_RPBE": [1.2, 1.0, 0.8]}}, "backward": {"rev-vdW-DF2_zero_point_change_to_the_top_eV": -0.03, "rev-vdW-DF2_prefactor_over_the_top_at_300_°C_per_s": "9.5e+12", "log10_rate_constant_per_s": {"rev-vdW-DF2": [-2.6, 0.2, 2.1], "r²SCAN+rVV10": [-3.9, -0.9, 1.2], "optB88-vdW": [-2.9, -0.1, 1.9], "RPBE": [-3.0, -0.1, 1.8], "range": [1.3, 1.1, 0.9], "range_without_RPBE": [1.3, 1.1, 0.9]}}, "from_the_gas": {"about": "Of an ideal gas that is trapped at every collision, and then either leaves or takes this step, on 15 sites a nm². It assumes a free way to where the path begins, which may be a ready hole in the layer, so the real chance may be orders of magnitude lower.", "collisions_per_site_and_s_at_10_Pa": [16000.0, 14000.0, 13000.0], "log10_chance_per_collision_if_the_way_in_is_free": {"rev-vdW-DF2": [-3.6, -3.6, -3.6], "r²SCAN+rVV10": [-2.9, -3.1, -3.2], "optB88-vdW": [-5.7, -5.4, -5.1], "RPBE": [-12.7, -11.1, -10.0], "range": [9.8, 8.0, 6.8], "range_without_RPBE": [2.8, 2.3, 1.9]}}}, "in_rev-vdW-DF2": {"apart": {"HCN*": "C to 2 Ru; N to 3 Ru", "CH*": "C to 3 Ru", "N*": "N to 3 Ru"}, "along_the_path": {"before": {"eV_against_the_top_on_the_structures_mesh": -0.93, "parting_C1–N3_Å": 1.31, "bonded": "C to 2 Ru; N to 3 Ru"}, "top": {"eV_against_the_top_on_the_structures_mesh": 0.0, "parting_C1–N3_Å": 1.87, "bonded": "C to 3 Ru; N to 3 Ru"}, "after": {"eV_against_the_top_on_the_structures_mesh": -0.21, "parting_C1–N3_Å": 2.33, "bonded": "C to 3 Ru; N to 3 Ru"}}, "at_the_top": {"bonds_to_the_slab_Å": {"C1–Ru(s)": [2.0, 2.1, 2.12], "N3–Ru(s)": [1.91, 2.02, 2.02]}, "own_bonds_Å": {"C1–H2": 1.09, "C1–N3": 1.87}, "bader_charge_e": -0.94, "bader_charges_e": {"C1": -0.34, "H2": 0.13, "N3": -0.73}, "work_function_eV": {"the_layer_alone": 5.84, "with_it": 5.76}, "wavenumbers_cm-1": "434i 274 358 446 496 587 740 894 3057", "to_the_nearest_spectators_Å": ["N3–N(l) 2.84", "N3–N(l) 2.86", "C1–N(l) 3.90"], "structure_Å": "C1 0.00 0.00 1.37; H2 -0.01 -0.04 2.46; N3 -0.02 1.86 1.19; Ru(s) 1.34 0.92 0.04; Ru(s) -0.02 -1.34 -0.12; Ru(s) -1.38 0.91 0.03; Ru(s) -0.05 3.32 -0.05; N(l) -2.85 1.65 1.07; N(l) 2.83 1.78 1.04; N(l) 2.65 -2.84 1.05"}}, "doubts": ["The barrier to getting through the layer from the gas has no estimate here, and may be what limits this step."], "run_times": ["a search for a fragment's layers with the learned potential PET-MAD (84 atoms): 798 s on 16 vCPUs (AMD EPYC).", "anneals by molecular dynamics, and relaxations with a learned potential, and not DFT (70 atoms): 89 s on one shared H100.", "relaxations with a learned potential, and not DFT (70 atoms): 1 s on one shared H100.", "rev-vdW-DF2 relaxation of a slab in our DFT code, 4 runs (70 atoms): 25 to 33 s each on 16 vCPUs (AMD EPYC).", "rev-vdW-DF2 single point on a slab in our DFT code, with a search for lower electronic states, 3 runs (70 to 73 atoms): 19 to 361 s each on 16 vCPUs (AMD EPYC).", "a search for a fragment's poses with the learned potential PET-MAD (67 atoms): 75 s on 16 vCPUs (AMD EPYC).", "a search for a step's saddles with the learned potential PET-MAD, 2 runs (67 to 73 atoms): 392 to 461 s each on 16 vCPUs (AMD EPYC).", "a search for a fragment's poses among spectators with the learned potential PET-MAD (73 atoms): 119 s on 16 vCPUs (AMD EPYC).", "rev-vdW-DF2 search for a saddle and its ends in our DFT code, with the learned potential PET-MAD choosing the steps (73 atoms): 1,435 s on 16 vCPUs (Intel Xeon).", "r²SCAN+rVV10 single point on a slab in our DFT code, with a search for lower electronic states, 2 runs (70 to 73 atoms): 133 to 182 s each on 16 vCPUs (AMD EPYC).", "optB88-vdW single point on a slab in our DFT code, with a search for lower electronic states, 2 runs (70 to 73 atoms): 35 to 55 s each on 16 vCPUs (AMD EPYC).", "RPBE single point on a slab in our DFT code, with a search for lower electronic states, 2 runs (70 to 73 atoms): 33 to 74 s each on 16 vCPUs (AMD EPYC, Intel Xeon).", "rev-vdW-DF2 force constants of an adsorbate by finite differences in our DFT code (73 atoms): 651 s on 16 vCPUs (AMD EPYC)."]}